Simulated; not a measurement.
{"formula": "La5Ge2C2", "space_group": "Pbam", "property": "orbital make-up of the electronic states", "method": {"name": "r²SCAN, with Löwdin's projections of the states", "program": "our DFT code", "known_error": "In our tests on 61 crystals, our DFT code and VASP agreed within 0.05 eV on a centre and 1 point on a share nine times in ten, but another choice of orbitals often changes a share by 10 to 60% of itself, and typically moves a centre by 0.1 eV, or by 0.3 for an early metal's d and 0.7 for a metal's p."}, "notes": ["Our DFT code projects the states on free atoms' orbitals, made orthogonal by Löwdin's method, and our own script averages over energy, so counts and shares are approximate.", "A shell's centre is the mean energy of the middle 80% of its filled states, over all its element's atoms, and its marks are the means around their 10% and 90% points. Its count includes its share of the bonds, so a formally empty shell has one too.", "Energies are from the Fermi level, and states are counted down to −12 eV, or −17 for La 5d, Ge 4s, Ge 4p and C 2p. A shell may have gaps between its marks, so its centre is a mean and needn't be a level. Weight in a distant band can pull a mark far out, and the centre too.", "Densities of states are of both spins, and are converged to about 5%, except beside narrow peaks and in dips. Those at the Fermi level are averaged over about 0.1 eV, so beside a steep edge they take in its tail.", "The rest of the states lies in shells that aren't named, such as most elements' outer s, or in no orbital, as between the atoms. Most metals' empty p shells aren't projected on, so their neighbours' counts and shares take in part of that weight.", "The d shell of La is wide enough to take in part of the neighbours' states, so its weight in the filled states and at the Fermi level can be too high.", "The f shell of La is empty in the free atom, so its count is mixed in from other states, and its weight in the filled states and at the Fermi level depends much on the projection.", "The remaining notes are on the crystal's structure and ground state.", "r²SCAN can give a metal moments that are too large, or that the real one lacks, and can choose the wrong order."], "caution": "The crystal's structure or ground state is in some doubt; see the notes after the results.", "values": {"filled_shells": {"La 5d": {"electrons_per_atom": 2.0, "centre_eV": -2.02, "lower_mark_eV": -6.5, "upper_mark_eV": -0.6}, "La 4f": {"electrons_per_atom": 0.2, "centre_eV": -1.52, "lower_mark_eV": -5.1, "upper_mark_eV": -0.4}, "Ge 4s": {"electrons_per_atom": 1.4, "centre_eV": -7.75, "lower_mark_eV": -8.1, "upper_mark_eV": -7.2}, "Ge 4p": {"electrons_per_atom": 3.1, "centre_eV": -1.58, "lower_mark_eV": -2.5, "upper_mark_eV": -0.8}, "C 2p": {"electrons_per_atom": 3.0, "centre_eV": -3.9, "lower_mark_eV": -9.0, "upper_mark_eV": -1.0}}, "states_at_the_fermi_level_per_eV_per_atom": 0.18, "mean_states_per_eV_per_atom_in_ranges_from_the_fermi_level": {"−1.5 to 0 eV": 0.73, "−0.3 to 0 eV": 0.15, "0 to 0.3 eV": 0.56, "0 to 1.5 eV": 0.92}, "shares_at_the_fermi_level_percent": {"La 5d": 63, "Ge 4p": 10, "La 4f": 10, "C 2p": 6, "the rest": 10}, "states_at_the_fermi_level_per_eV_per_atom_of_its_element": {"La 5d": 0.2, "La 4f": 0.032, "Ge 4s": 0.002, "Ge 4p": 0.08, "C 2p": 0.05}}, "structure": {"cell": {"a": 8.242, "b": 12.995, "c": 4.321}, "sites": [["La", "2a", 0, 0, 0], ["La", "4g", 0.1768, 0.289, 0], ["La", "4h", 0.1648, 0.5623, 0.5], ["Ge", "4h", 0.0417, 0.8281, 0.5], ["C", "4g", 0.0422, 0.4542, 0]], "relaxed_in": "r²SCAN", "starting_structure": "a measured one from the Crystallography Open Database"}, "ground_state": {"method": "r²SCAN", "program": "our DFT code", "energy_above_hull_meV_per_atom": 0, "magnetic_order": "antiferromagnetic"}, "notes_on_the_results": {"notes": ["Within 1.5 eV of the Fermi level the density of states, per eV and atom and averaged over about 0.1 eV, is highest (1.52) at the upper end of that range. Within 1.5 eV of the Fermi level it is lowest (0.13) at −0.10 eV.", "The remaining notes are on the crystal's structure and ground state.", "Its volume ends 6% smaller and its cell's a ends 7% shorter than in the measured structure from which it began, which is beyond the usual error."]}, "run_times": {"this_property": ["Our DFT code, r²SCAN single point with density of states (18 atoms, 120 k-points, 600-point k-mesh for the density of states, spin-polarised): 3.2 min on 16 vCPUs (AMD EPYC)."]}}